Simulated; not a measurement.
{"formula": "Li4FeO4", "space_group": "P-1", "property": "band gap", "method": {"name": "HSE06, without phonons or spin–orbit coupling", "program": "dft", "known_error": "In our tests on 44 magnetic insulators of 3d metals, HSE06 missed the measured gap, mostly an edge of absorption, by 0.7 eV on average, and was usually too wide."}, "notes": ["Whether the gap is direct is judged in the zone of the magnetic cell, which is twice as large as the crystal's primitive cell and folds its bands.", "HSE06 can hold up moments and open a false gap in a compound that is really a metal, as many with one d electron or a mixed valence are.", "The remaining notes are on the crystal's structure and ground state.", "r²SCAN+U can choose the wrong magnetic order, or give one to a crystal that really has none."], "structure": {"cell": {"a": 5.035, "b": 5.299, "c": 7.683, "alpha": 70.61, "beta": 77.6, "gamma": 65.78}, "sites": [["Li", "2i", 0.1902, 0.3301, 0.2917], ["Li", "2i", 0.2484, 0.5604, 0.9327], ["Li", "2i", 0.2517, 0.7386, 0.4991], ["Li", "2i", 0.2548, 0.0283, 0.0785], ["Fe", "2i", 0.239, 0.1036, 0.7243], ["O", "2i", 0.0043, 0.9395, 0.6925], ["O", "2i", 0.071, 0.3388, 0.8707], ["O", "2i", 0.3234, 0.3303, 0.5099], ["O", "2i", 0.4736, 0.8073, 0.8912]], "relaxed_in": "r²SCAN+U (U = 2.5 eV on Fe)", "starting_structure": "a calculated one from the Alexandria database"}, "values": {"band_gap_eV": 1.81, "gap_type": "indirect", "least_direct_gap_eV": 1.9, "sizes_of_the_largest_moments_within_atomic_spheres_μB": {"Fe": 3.06, "O": 0.17}}, "ground_state": {"method": "r²SCAN+U", "program": "dft", "energy_above_hull_meV_per_atom": 64, "band_gap_eV": 0.56, "magnetic_order": "antiferromagnetic"}, "run_times": {"this_property": ["HSE06 single point with band energies (36 atoms, 24 k-points, bands at 4 k-points, spin-polarised): 1.9 min on 16 vCPUs (Intel Xeon)."]}}